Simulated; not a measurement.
{"formula": "AmTe2O5Br", "space_group": "I4/mmm", "property": "orbital make-up of the electronic states", "method": {"name": "r²SCAN+rVV10, with Löwdin's projections of the states", "program": "our DFT code", "known_error": "In our tests on 61 crystals, our DFT code and VASP agreed within 0.05 eV on a centre and 1 point on a share nine times in ten, but another choice of orbitals often changes a share by 10 to 60% of itself, and typically moves a centre by 0.1 eV, or by 0.3 for an early metal's d and 0.7 for a metal's p."}, "notes": ["Our DFT code projects the states on free atoms' orbitals, made orthogonal by Löwdin's method, and our own script averages over energy, so counts and shares are approximate.", "A shell's centre is the mean energy of the middle 80% of its filled states, over all its element's atoms, and its marks are the means around their 10% and 90% points. Its count includes its share of the bonds, so a formally empty shell has one too.", "What a shell has below the lowest energy that is counted, as in the 2s bands of N, O and F, is left out, so its count can be short.", "Energies are from the valence-band top, and states are counted down to −12 eV, or −17 for Te 5s. A shell may have gaps between its marks, so its centre is a mean and needn't be a level. Weight in a distant band can pull a mark far out, and the centre too.", "In reality the 5f states of Am are much changed by spin–orbit coupling and by correlation, which are left out, so their figures are only a rough guide.", "The shares of the highest filled and the lowest empty state are means over any states that are degenerate with them. Those within 0.3 eV can differ, since a flatter band nearby can outweigh that state.", "The rest of the states lies in shells that aren't named, such as most elements' outer s, or in no orbital, as between the atoms. Most metals' empty p shells aren't projected on, so their neighbours' counts and shares take in part of that weight.", "The d shell of Am is wide enough to take in part of the neighbours' states, so its weight in the filled states can be too high.", "These states are calculated without spin–orbit coupling, which would split Br 4p and Te 5p.", "The remaining notes are on the crystal's structure and ground state.", "Nearly all the compounds of Am from which the hull is built are copies of like elements' compounds, so a missing competing phase is likelier than usual.", "A partly filled 5f shell has several states in r²SCAN, and a calculation can end in one that is up to 0.1 eV per atom above the lowest, with another gap and another ranking of the magnetic orders. In our tests against measurement, r²SCAN bound trivalent americium too weakly, by about 0.8 eV for each Am atom, and tetravalent by 0.4. So it can make americium divalent where it really isn't.", "The ground state's moments on americium are the spins alone, without the orbital moments that spin–orbit coupling brings. In trivalent americium, the usual kind, the orbital moment cancels the spin, so americium may really have no moment.", "r²SCAN puts the filled 5f levels of americium too high and the empty ones too low, so the real gap may be much wider than r²SCAN's, as it was by 1.5 to 2 eV in our tests of three dioxides.", "The ground state's two gaps alone don't show whether spin–orbit coupling has inverted the bands.", "With spin–orbit coupling a gap in r²SCAN+rVV10 is usually too narrow, unless the bands are inverted, so it needn't be nearer the real one than the gap without.", "r²SCAN+rVV10 can choose the wrong magnetic order, or give one to a crystal that really has none."], "values": {"filled_shells": {"Am 6d": {"electrons_per_atom": 1.0, "centre_eV": -4.54, "lower_mark_eV": -7.2, "upper_mark_eV": -2.6}, "Am 5f": {"electrons_per_atom": 6.2, "centre_eV": -0.85, "lower_mark_eV": -2.2, "upper_mark_eV": -0.2}, "Te 5s": {"electrons_per_atom": 1.5, "centre_eV": -9.86, "lower_mark_eV": -12.9, "upper_mark_eV": -2.3}, "Te 5p": {"electrons_per_atom": 1.9, "centre_eV": -5.82, "lower_mark_eV": -8.0, "upper_mark_eV": -2.5}, "Br 4p": {"electrons_per_atom": 5.6, "centre_eV": -2.18, "lower_mark_eV": -4.0, "upper_mark_eV": -1.4}, "O 2p": {"electrons_per_atom": 4.8, "centre_eV": -4.31, "lower_mark_eV": -7.4, "upper_mark_eV": -2.2}}, "shares_within_0.3_eV_of_the_valence_band_top_percent": {"Am 5f": 83, "O 2p": 13, "Te 5p": 1, "the rest": 2}, "shares_within_0.3_eV_of_the_conduction_band_bottom_percent": {"Am 5f": 88, "O 2p": 7, "Te 5p": 1, "Br 4p": 1, "the rest": 2}, "shares_of_the_highest_filled_state_percent": {"Am 5f": 77, "O 2p": 22, "the rest": 2}, "shares_of_the_lowest_empty_state_percent": {"Am 5f": 90, "Te 5p": 2, "O 2p": 2, "Br 4p": 1, "the rest": 3}}, "structure": {"cell": {"a": 5.397, "c": 18.525}, "sites": [["Am", "4d", 0, 0.5, 0.25], ["Te", "4e", 0, 0, 0.1055], ["Te", "4e", 0, 0, 0.3727], ["Br", "4c", 0, 0.5, 0], ["O", "4e", 0, 0, 0.2695], ["O", "16m", 0.2329, 0.2329, 0.1574]], "relaxed_in": "r²SCAN+rVV10", "starting_structure": "a guess, made by putting other elements into another crystal's structure, with its cell estimated from like compounds, by learned potentials and a fit to DFT's volumes"}, "ground_state": {"method": "r²SCAN+rVV10", "program": "our DFT code", "energy_above_hull_meV_per_atom": 0, "magnetic_order": "antiferromagnetic"}, "run_times": {"this_property": ["Our DFT code, r²SCAN+rVV10 single point with density of states (18 atoms, 6×6×6 k-mesh, 11×11×11 k-mesh for the density of states, spin-polarised): 4.1 min on 16 vCPUs (Intel Xeon)."]}}